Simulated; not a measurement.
{"formula": "LaYCo2Si4", "space_group": "Pm", "property": "magnetic ground state among collinear orders", "method": {"name": "r²SCAN", "program": "dft", "known_error": "On metals of V to Ni other than oxides and halides in our tests, it told rightly whether a magnet has a net moment or is an antiferromagnet in 82 of 96, made strong magnets' net moments 14% too large on average, and gave moments to 13 of 22 that have no magnetic order. Its competing phases and elements may have used any of our builds. Put on one zero, their energies agreed within 0.13 meV per atom in nine of ten, but about one magnetic run in fifty ended in another state."}, "notes": ["The moments are spins alone, and a site's is that within a sphere whose radius is about 0.4 of its atom's shortest bond.", "A label such as Co1 counts that element's sites, in the structure's order.", "The polarisation is averaged over about 0.1 eV.", "Moments that are too large can reverse the polarisation's sign, as they do in iron.", "r²SCAN puts the magnetic metals Cr, Fe and Co too low in energy beside many of their compounds, so one that has been made can seem unstable, most of all where that element is among its competing phases.", "In our tests r²SCAN made most magnetic metals' net moments too large, a few by over half. A weak moment can be several times too large, and even a large one may not be real."], "caution": "Some of these results are doubtful; see the notes after them.", "structure": {"cell": {"a": 4.285, "b": 4.023, "c": 8.127, "beta": 103.68}, "sites": [["La", "1a", 0, 0, 0], ["Y", "1b", 0.2112, 0.5, 0.4141], ["Co", "1a", 0.724, 0, 0.5858], ["Co", "1b", 0.4747, 0.5, 0.8171], ["Si", "1a", 0.2811, 0, 0.6947], ["Si", "1a", 0.6511, 0, 0.3022], ["Si", "1b", 0.5626, 0.5, 0.1177], ["Si", "1b", 0.9185, 0.5, 0.704]], "relaxed_in": "r²SCAN", "starting_structure": "a calculated one from the Open Quantum Materials Database"}, "values": {"magnetic_order": "ferromagnetic", "kind_of_order_is_decided_in_this_method": true, "net_moment_μB_per_formula_unit": 1.31, "magnetisation_T": 0.11, "site_moments_μB": {"Co1": 0.65, "Co2": 0.66}, "spin_polarisation_at_fermi_level_percent": 28, "list_of_orders": [{"order": "parallel spins", "energy_meV_per_magnetic_atom": 0}, {"order": "spins opposed in none of the Co1–Co2 pairs at 3.11 Å, none at 3.88 Å and half at 6.41 Å", "energy_meV_per_magnetic_atom": 8.8}, {"order": "spins opposed in none of the Co1–Co2 pairs at 3.11 Å, half at 3.88 Å and half at 6.41 Å", "energy_meV_per_magnetic_atom": 11.8}, {"order": "spins opposed in none of the Co1–Co2 pairs at 3.11 Å, all at 3.88 Å and all at 6.41 Å", "energy_meV_per_magnetic_atom": 21}]}, "ground_state": {"method": "r²SCAN", "program": "dft", "energy_above_hull_meV_per_atom": 30}, "notes_on_the_results": {"notes": ["By their coarse meshes of k-points, the list's energies can be several meV off.", "This is the lowest state found from 13 collinear starts. The list's distances and energies, per Co, are from rougher runs with fewer k-points, on the structure relaxed from parallel spins. With the two compared states relaxed and with the full k-points, the best other state lies 8.0 meV per Co higher. The list leaves out further states, from +26 up."]}}